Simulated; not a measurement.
{"formula": "Pt6Ag5", "space_group": "C2/m", "property": "orbital make-up of the electronic states", "method": {"name": "r²SCAN, with Löwdin's projections of the states", "program": "our DFT code", "known_error": "In our tests on 61 crystals, our DFT code and VASP agreed within 0.05 eV on a centre and 1 point on a share nine times in ten, but another choice of orbitals often changes a share by 10 to 60% of itself, and typically moves a centre by 0.1 eV, or by 0.3 for an early metal's d and 0.7 for a metal's p."}, "notes": ["Our DFT code projects the states on free atoms' orbitals, made orthogonal by Löwdin's method, and our own script averages over energy, so counts and shares are approximate.", "A shell's centre is the mean energy of the middle 80% of its filled states, over all its element's atoms, and its marks are the means around their 10% and 90% points. Its count includes its share of the bonds, so a formally empty shell has one too.", "Energies are from the Fermi level, and states are counted down to −12 eV. A shell may have gaps between its marks, so its centre is a mean and needn't be a level. Weight in a distant band can pull a mark far out, and the centre too.", "Densities of states are of both spins, and are converged to about 5%, except beside narrow peaks and in dips. Those at the Fermi level are averaged over about 0.1 eV, so beside a steep edge they take in its tail.", "The rest of the states lies in shells that aren't named, such as most elements' outer s, or in no orbital, as between the atoms. Most metals' empty p shells aren't projected on, so their neighbours' counts and shares take in part of that weight.", "These states are calculated without spin–orbit coupling, which would split Pt 5d."], "structure": {"cell": {"a": 14.903, "b": 2.789, "c": 8.51, "beta": 93.91}, "sites": [["Pt", "4i", 0.1875, 0, 0.901], ["Pt", "4i", 0.2731, 0, 0.3735], ["Pt", "4i", 0.4466, 0, 0.2647], ["Ag", "2a", 0, 0, 0], ["Ag", "4i", 0.0855, 0, 0.4482], ["Ag", "4i", 0.3652, 0, 0.82]], "relaxed_in": "r²SCAN", "starting_structure": "a calculated one from the Alexandria database"}, "values": {"filled_shells": {"Pt 5d": {"electrons_per_atom": 9.1, "centre_eV": -2.86, "lower_mark_eV": -5.6, "upper_mark_eV": -0.7}, "Ag 4d": {"electrons_per_atom": 9.8, "centre_eV": -4.4, "lower_mark_eV": -5.9, "upper_mark_eV": -2.4}}, "states_at_the_fermi_level_per_eV_per_atom": 0.62, "mean_states_per_eV_per_atom_in_ranges_from_the_fermi_level": {"−1.5 to 0 eV": 1.13, "−0.3 to 0 eV": 0.67, "0 to 0.3 eV": 0.51, "0 to 1.5 eV": 0.35}, "shares_at_the_fermi_level_percent": {"Pt 5d": 81, "Ag 4d": 5, "the rest": 13}, "states_at_the_fermi_level_per_eV_per_atom_of_its_element": {"Pt 5d": 0.93, "Ag 4d": 0.074}}, "ground_state": {"method": "r²SCAN", "program": "our DFT code", "energy_above_hull_meV_per_atom": 38, "magnetic_order": "none"}, "notes_on_the_results": {"notes": ["Within 1.5 eV of the Fermi level the density of states, per eV and atom and averaged over about 0.1 eV, is highest (1.44) at −1.20 eV. Within 1.5 eV of the Fermi level it is lowest (0.27) at the upper end of that range."]}, "run_times": {"this_property": ["Our DFT code, r²SCAN single point with density of states (11 atoms, 845 k-points, 4,608-point k-mesh for the density of states): 3.5 min on 16 vCPUs (Intel Xeon)."]}}